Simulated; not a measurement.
{"material": "Fm-3m LaMg₃(100) on P6₃/mmc Mg(10-10)", "family": "joints between two conductors", "design": {"substrate": "Mg", "film": "LaMg3", "fit": 1}, "method": "One abrupt interface between two stoichiometric slabs in vacuum, at 0 K, with the film strained to the substrate. Indices are on the axes of each space group's standard setting. Each crystal was relaxed beforehand in r²SCAN+rVV10 in VASP. The learned potential PET-MAD ranked its faces and endings, and with D3 chose the arrangement, and but for magnetic metals and some other magnets set the film's thinning and inner displacements and each slab's far face, which DFT holds as they are. r²SCAN+rVV10 in our DFT code (PAW, 480 eV, dipole correction) relaxed up to 6 Å on each side of the interface, and the same atoms of each slab alone, for up to three pairs of endings. The values are those of the pair with the highest work of separation less the cost of its two cuts, which is the potential's less what the bare slabs gain in DFT.", "check_against_measurements": {"summary": "The works were compared with published values for 30 pairs. The 6 pairs of solid elements, whose values rest on estimated surface energies, were 0.27 J/m² off (root mean square), but the 24 of a metal on a carbide, nitride or boride, mostly measured as liquid drops and then raised by 28% (the median by which the solid metals' calculated surface energies exceed their liquids' measured surface tensions), were 1.3 J/m² too high on average, and their differences hardly beat predicting none (1.15 against 1.26 J/m²). The work functions of 41 faces, nearly all of elements, were 0.31 eV off, and 0.11 eV too low on average. Works between other compounds, and the distance, are unchecked. About a fifth of the library was added after this comparison: most of its magnets, ordered alloys and semimetals, every crystal of over 24 atoms, and those with Pr, Nd or a noble gas.", "properties": {"work of separation": {"bar": "missed, with an error in a change of 1.18 J/m², against a bar of 0.45 and 1.44 for predicting no change", "least_change_taken_as_resolved": "1.45 J/m²"}, "contact potential": {"bar": "missed, with an error in a change of 0.41 eV, against a bar of 0.30 and 0.82 for predicting no change", "least_change_taken_as_resolved": "0.45 eV"}}}, "warnings": ["Nothing tests how far the two crystals would react in time, or whether this interface could be grown. Other faces, endings or oxygen contents can give very different values."], "substrate": {"formula": "Mg", "space_group": "P6_3/mmc", "lattice_lengths_A": [3.142, 3.142, 5.236], "face": "(10-10)", "cells_in_the_ending": 1, "outer_planes_before_relaxing": "Mg, Mg at 0.9 Å, Mg at 2.7 Å", "bare_work_function_eV": 3.64}, "film": {"formula": "LaMg3", "space_group": "Fm-3m", "lattice_lengths_A": [7.47, 7.47, 7.47], "face": "(100)", "cells_in_the_ending": 1, "outer_planes_before_relaxing": "LaMg, Mg₂ at 1.9 Å", "on_the_relaxed_bare_face": "each element's outermost atom lies at a depth of 0.0 Å for La and 0.2 Å for Mg", "note": "The lattice lengths are the unstrained crystal's, and the bare levels the strained film's.", "bare_work_function_eV": 3.2}, "fit": "6 cells of LaMg₃(100) on 10 of Mg(10-10), with [011] along [0001], in 164.5 Å² and 196 atoms; the film is strained by −0.9% and −0.9% in the plane and +1.0% along its normal", "values": {"work_of_separation_J_per_m2": 1.55, "shortest_distance_across_A": 2.88, "contact_potential_eV": -0.45}, "standard_errors": {}, "definitions": {"work_of_separation_J_per_m2": "The energy to part the interface into two relaxed slabs, with the film still strained.", "shortest_distance_across_A": "The shortest distance between an atom of the substrate and one of the film.", "contact_potential_eV": "The film's work function less the substrate's, on the bare faces that join."}, "search": ["the learned potential PET-MAD, with D3's dispersion, relaxed 32 placings of 2 pairs of endings, and has a work of separation of 1.65 J/m² for this one", "Mg ends, before relaxing and in one cell of its face, in Mg, Mg at 0.9 Å, Mg at 2.7 Å", "LaMg₃ ends, before relaxing and in one cell of its face, in LaMg, Mg₂ at 1.9 Å"], "other_endings": ["in the same DFT with LaMg₃ ending in Mg₂, LaMg at 1.9 Å, which ranks 0.13 J/m² behind: contact potential −0.29 eV and work of separation 1.43 J/m², with a bare work function of 3.35 eV for LaMg₃ and Mg–Mg nearest across (its joined cell's furthest atom, of Mg, moved 2.72 Å; less sure, for a rearranged joined cell)"], "bonding": "shortest distance across 2.88 Å (Mg–Mg, the film's atom first); contacts within 1.17 times their covalent radii and 0.7 Å of both atoms' shortest: Mg–Mg 6.1 per nm² at 2.88–3.18 Å, La–Mg 10.9 per nm² at 3.27–3.62 Å", "structure": {"cell_A": [[0.0, 10.473, 0.0], [-15.709, 0.0, 0.0], [0.0, 0.0, 40.96]], "symbols": "Mg Mg Mg Mg Mg Mg Mg Mg Mg Mg Mg Mg Mg Mg Mg Mg Mg Mg Mg Mg Mg Mg Mg Mg Mg Mg Mg Mg Mg Mg Mg Mg Mg Mg Mg Mg Mg Mg Mg Mg Mg Mg Mg Mg Mg Mg Mg Mg Mg Mg Mg Mg Mg Mg Mg Mg Mg Mg Mg Mg Mg Mg Mg Mg Mg Mg Mg Mg Mg Mg Mg Mg Mg Mg Mg Mg Mg Mg Mg Mg Mg Mg Mg Mg Mg Mg Mg Mg Mg Mg Mg Mg Mg Mg Mg Mg Mg Mg Mg Mg Mg Mg La Mg Mg Mg La Mg Mg Mg La Mg Mg Mg La Mg Mg Mg La Mg Mg Mg La Mg Mg Mg La Mg Mg Mg La Mg Mg Mg La Mg Mg Mg La Mg Mg Mg La Mg Mg Mg La Mg Mg Mg La Mg Mg Mg La Mg Mg Mg La Mg Mg Mg La Mg Mg Mg La Mg Mg Mg La Mg Mg Mg La Mg Mg Mg La Mg Mg Mg La Mg Mg Mg La Mg Mg Mg La Mg Mg Mg La Mg", "substrate_atoms": 100, "positions_from_the_learned_potential_A": [[-9.43, 3.92, 6.79], [-11.0, 1.31, 7.55], [-11.0, 3.93, 9.48], [-12.57, 1.31, 10.33], [-9.43, 3.93, 12.18], [-11.0, 1.31, 13.09], [-11.01, 3.92, 14.94], [-12.55, 1.3, 15.9], [-9.45, 3.92, 17.59], [-10.97, 1.29, 18.68], [-9.43, 9.16, 6.79], [-11.0, 6.54, 7.55], [-11.0, 9.16, 9.48], [-12.57, 6.55, 10.33], [-9.43, 9.16, 12.18], [-11.0, 6.55, 13.09], [-11.01, 9.16, 14.94], [-12.55, 6.54, 15.9], [-9.45, 9.15, 17.58], [-10.97, 6.52, 18.69], [-6.29, 3.92, 6.79], [-7.86, 1.31, 7.55], [-7.86, 3.93, 9.48], [-9.43, 1.31, 10.33], [-6.28, 3.93, 12.18], [-7.85, 1.31, 13.09], [-7.86, 3.92, 14.9], [-9.42, 1.3, 15.82], [-6.25, 3.92, 17.58], [-7.85, 1.31, 18.59], [-6.29, 9.16, 6.79], [-7.86, 6.54, 7.55], [-7.86, 9.16, 9.48], [-9.43, 6.55, 10.33], [-6.28, 9.16, 12.18], [-7.85, 6.55, 13.09], [-7.85, 9.16, 14.9], [-9.42, 6.54, 15.82], [-6.25, 9.15, 17.58], [-7.85, 6.55, 18.59], [-3.15, 3.92, 6.79], [-4.72, 1.31, 7.55], [-4.72, 3.93, 9.48], [-6.29, 1.31, 10.33], [-3.14, 3.93, 12.18], [-4.71, 1.31, 13.09], [-4.69, 3.92, 14.93], [-6.29, 1.3, 15.82], [-3.08, 3.91, 18.1], [-4.73, 1.29, 18.68], [-3.15, 9.16, 6.79], [-4.72, 6.54, 7.55], [-4.72, 9.16, 9.48], [-6.29, 6.55, 10.33], [-3.14, 9.16, 12.18], [-4.71, 6.55, 13.09], [-4.69, 9.16, 14.93], [-6.29, 6.54, 15.82], [-3.08, 9.14, 18.1], [-4.73, 6.52, 18.68], [-0.0, 3.92, 6.79], [-1.57, 1.31, 7.55], [-1.57, 3.93, 9.48], [-3.14, 1.31, 10.33], [-0.0, 3.93, 12.18], [-1.57, 1.31, 13.09], [-1.61, 3.92, 14.91], [-3.16, 1.3, 15.9], [-15.71, 3.91, 17.42], [-1.46, 1.29, 18.52], [-0.0, 9.16, 6.79], [-1.57, 6.54, 7.55], [-1.57, 9.16, 9.48], [-3.14, 6.55, 10.33], [-0.0, 9.16, 12.18], [-1.57, 6.55, 13.09], [-1.61, 9.16, 14.91], [-3.16, 6.54, 15.9], [-15.71, 9.15, 17.42], [-1.47, 6.53, 18.51], [-12.57, 3.92, 6.79], [-14.14, 1.31, 7.55], [-14.14, 3.93, 9.48], [-0.0, 1.31, 10.33], [-12.57, 3.93, 12.18], [-14.14, 1.31, 13.09], [-14.09, 3.92, 14.91], [-0.0, 1.3, 15.72], [-12.62, 3.9, 18.1], [-14.24, 1.28, 18.52], [-12.57, 9.16, 6.79], [-14.14, 6.54, 7.55], [-14.14, 9.16, 9.48], [-0.0, 6.55, 10.33], [-12.57, 9.16, 12.18], [-14.14, 6.55, 13.09], [-14.09, 9.16, 14.9], [-0.0, 6.53, 15.72], [-12.62, 9.14, 18.1], [-14.25, 6.52, 18.52], [-10.48, 1.28, 34.17], [-7.86, 9.13, 34.17], [-7.86, 1.28, 32.18], [-10.48, 9.13, 32.2], [-7.86, 9.14, 30.32], [-10.47, 1.28, 30.32], [-10.48, 9.13, 28.49], [-7.86, 1.28, 28.49], [-10.48, 1.28, 26.6], [-7.86, 9.13, 26.6], [-7.87, 1.28, 24.82], [-10.51, 9.13, 24.77], [-7.86, 9.14, 23.07], [-10.5, 1.28, 22.94], [-10.27, 9.14, 20.86], [-7.87, 1.28, 21.46], [-5.24, 1.28, 34.17], [-2.62, 9.13, 34.17], [-2.62, 1.28, 32.18], [-5.24, 9.13, 32.2], [-2.62, 9.14, 30.32], [-5.23, 1.28, 30.32], [-5.24, 9.13, 28.49], [-2.63, 1.28, 28.49], [-5.24, 1.28, 26.6], [-2.63, 9.13, 26.6], [-2.6, 1.28, 24.75], [-5.22, 9.13, 24.77], [-2.66, 9.13, 22.83], [-5.23, 1.28, 22.93], [-5.47, 9.14, 20.85], [-2.76, 1.28, 21.18], [-0.01, 1.28, 34.17], [-13.09, 9.13, 34.17], [-13.09, 1.28, 32.18], [-0.01, 9.13, 32.2], [-13.09, 9.14, 30.32], [-15.71, 1.28, 30.32], [-0.01, 9.13, 28.49], [-13.1, 1.28, 28.49], [-0.01, 1.28, 26.6], [-13.1, 9.13, 26.6], [-13.14, 1.28, 24.75], [-0.01, 9.13, 24.7], [-13.07, 9.13, 22.84], [-0.01, 1.28, 22.75], [-0.01, 9.14, 20.66], [-12.97, 1.28, 21.18], [-10.48, 6.51, 34.17], [-7.86, 3.89, 34.17], [-7.86, 6.52, 32.18], [-10.48, 3.89, 32.2], [-7.86, 3.9, 30.32], [-10.47, 6.51, 30.32], [-10.48, 3.9, 28.49], [-7.86, 6.51, 28.49], [-10.48, 6.51, 26.6], [-7.86, 3.9, 26.6], [-7.86, 6.51, 24.81], [-10.5, 3.89, 24.77], [-7.86, 3.9, 23.06], [-10.5, 6.52, 22.94], [-10.27, 3.89, 20.87], [-7.87, 6.51, 21.46], [-5.24, 6.51, 34.17], [-2.62, 3.89, 34.17], [-2.62, 6.52, 32.18], [-5.24, 3.89, 32.2], [-2.62, 3.9, 30.32], [-5.23, 6.51, 30.32], [-5.24, 3.9, 28.49], [-2.63, 6.51, 28.49], [-5.24, 6.51, 26.6], [-2.63, 3.9, 26.6], [-2.6, 6.52, 24.75], [-5.22, 3.89, 24.77], [-2.65, 3.9, 22.83], [-5.22, 6.52, 22.93], [-5.46, 3.9, 20.85], [-2.75, 6.52, 21.18], [-0.01, 6.51, 34.17], [-13.09, 3.89, 34.17], [-13.09, 6.52, 32.18], [-0.01, 3.89, 32.2], [-13.09, 3.9, 30.32], [-15.71, 6.51, 30.32], [-0.01, 3.9, 28.49], [-13.1, 6.51, 28.49], [-0.01, 6.51, 26.6], [-13.1, 3.9, 26.6], [-13.14, 6.52, 24.75], [-0.01, 3.89, 24.7], [-13.06, 3.9, 22.84], [-0.01, 6.52, 22.75], [-0.0, 3.9, 20.65], [-12.96, 6.51, 21.18]], "relaxed_positions_A": [[-9.43, 3.92, 6.79], [-11.0, 1.31, 7.55], [-11.0, 3.93, 9.48], [-12.57, 1.31, 10.33], [-9.43, 3.93, 12.18], [-11.0, 1.31, 13.09], [-11.01, 3.92, 14.94], [-12.55, 1.3, 15.94], [-9.48, 3.92, 17.64], [-10.95, 1.29, 18.74], [-9.43, 9.16, 6.79], [-11.0, 6.54, 7.55], [-11.0, 9.16, 9.48], [-12.57, 6.55, 10.33], [-9.43, 9.16, 12.18], [-11.0, 6.55, 13.09], [-11.01, 9.16, 14.94], [-12.55, 6.54, 15.94], [-9.48, 9.15, 17.64], [-10.95, 6.53, 18.74], [-6.29, 3.92, 6.79], [-7.86, 1.31, 7.55], [-7.86, 3.93, 9.48], [-9.43, 1.31, 10.33], [-6.28, 3.93, 12.18], [-7.85, 1.31, 13.09], [-7.85, 3.92, 14.93], [-9.42, 1.3, 15.84], [-6.22, 3.92, 17.63], [-7.85, 1.3, 18.59], [-6.29, 9.16, 6.79], [-7.86, 6.54, 7.55], [-7.86, 9.16, 9.48], [-9.43, 6.55, 10.33], [-6.28, 9.16, 12.18], [-7.85, 6.55, 13.09], [-7.85, 9.16, 14.93], [-9.42, 6.54, 15.84], [-6.22, 9.15, 17.63], [-7.85, 6.54, 18.59], [-3.15, 3.92, 6.79], [-4.72, 1.31, 7.55], [-4.72, 3.93, 9.48], [-6.29, 1.31, 10.33], [-3.14, 3.93, 12.18], [-4.71, 1.31, 13.09], [-4.69, 3.92, 14.94], [-6.28, 1.3, 15.83], [-3.07, 3.91, 18.21], [-4.76, 1.29, 18.73], [-3.15, 9.16, 6.79], [-4.72, 6.54, 7.55], [-4.72, 9.16, 9.48], [-6.29, 6.55, 10.33], [-3.14, 9.16, 12.18], [-4.71, 6.55, 13.09], [-4.69, 9.16, 14.94], [-6.28, 6.54, 15.83], [-3.07, 9.15, 18.21], [-4.76, 6.53, 18.73], [-0.0, 3.92, 6.79], [-1.57, 1.31, 7.55], [-1.57, 3.93, 9.48], [-3.14, 1.31, 10.33], [0.0, 3.93, 12.18], [-1.57, 1.31, 13.09], [-1.6, 3.92, 14.92], [-3.16, 1.3, 15.94], [-15.71, 3.91, 17.47], [-1.47, 1.29, 18.57], [-0.0, 9.16, 6.79], [-1.57, 6.54, 7.55], [-1.57, 9.16, 9.48], [-3.14, 6.55, 10.33], [0.0, 9.16, 12.18], [-1.57, 6.55, 13.09], [-1.6, 9.16, 14.92], [-3.16, 6.54, 15.94], [-15.71, 9.15, 17.47], [-1.47, 6.53, 18.57], [-12.57, 3.92, 6.79], [-14.14, 1.31, 7.55], [-14.14, 3.93, 9.48], [-0.0, 1.31, 10.33], [-12.57, 3.93, 12.18], [-14.14, 1.31, 13.09], [-14.11, 3.92, 14.92], [0.0, 1.3, 15.74], [-12.63, 3.91, 18.19], [-14.24, 1.29, 18.57], [-12.57, 9.16, 6.79], [-14.14, 6.54, 7.55], [-14.14, 9.16, 9.48], [-0.0, 6.55, 10.33], [-12.57, 9.16, 12.18], [-14.14, 6.55, 13.09], [-14.11, 9.16, 14.92], [0.0, 6.54, 15.74], [-12.63, 9.15, 18.19], [-14.24, 6.53, 18.57], [-10.48, 1.28, 34.3], [-7.86, 9.13, 34.3], [-7.86, 1.29, 32.31], [-10.48, 9.13, 32.33], [-7.86, 9.14, 30.45], [-10.47, 1.28, 30.45], [-10.48, 9.14, 28.61], [-7.86, 1.28, 28.61], [-10.48, 1.28, 26.73], [-7.86, 9.14, 26.73], [-7.86, 1.28, 24.86], [-10.51, 9.14, 24.87], [-7.86, 9.14, 23.11], [-10.48, 1.29, 23.01], [-10.3, 9.14, 20.95], [-7.87, 1.28, 21.47], [-5.24, 1.28, 34.3], [-2.62, 9.13, 34.3], [-2.62, 1.29, 32.31], [-5.24, 9.13, 32.33], [-2.62, 9.14, 30.45], [-5.24, 1.28, 30.45], [-5.25, 9.14, 28.61], [-2.63, 1.28, 28.61], [-5.25, 1.28, 26.73], [-2.63, 9.14, 26.73], [-2.6, 1.28, 24.79], [-5.22, 9.14, 24.87], [-2.65, 9.14, 22.88], [-5.24, 1.29, 23.0], [-5.44, 9.14, 20.95], [-2.77, 1.28, 21.21], [-0.01, 1.28, 34.3], [-13.09, 9.13, 34.3], [-13.09, 1.29, 32.31], [-0.01, 9.13, 32.33], [-13.1, 9.14, 30.45], [-15.71, 1.28, 30.45], [-0.01, 9.14, 28.61], [-13.1, 1.28, 28.61], [-0.01, 1.28, 26.73], [-13.1, 9.14, 26.73], [-13.12, 1.28, 24.79], [-0.01, 9.14, 24.79], [-13.08, 9.14, 22.88], [-0.01, 1.29, 22.82], [-0.0, 9.14, 20.73], [-12.95, 1.28, 21.21], [-10.48, 6.52, 34.3], [-7.86, 3.9, 34.3], [-7.86, 6.52, 32.31], [-10.48, 3.9, 32.33], [-7.86, 3.9, 30.45], [-10.47, 6.52, 30.45], [-10.48, 3.9, 28.61], [-7.86, 6.52, 28.61], [-10.48, 6.52, 26.73], [-7.86, 3.9, 26.73], [-7.86, 6.52, 24.86], [-10.51, 3.9, 24.87], [-7.86, 3.9, 23.11], [-10.48, 6.52, 23.01], [-10.3, 3.91, 20.95], [-7.87, 6.52, 21.47], [-5.24, 6.52, 34.3], [-2.62, 3.9, 34.3], [-2.62, 6.52, 32.31], [-5.24, 3.9, 32.33], [-2.62, 3.9, 30.45], [-5.24, 6.52, 30.45], [-5.25, 3.9, 28.61], [-2.63, 6.52, 28.61], [-5.25, 6.52, 26.73], [-2.63, 3.9, 26.73], [-2.6, 6.52, 24.79], [-5.22, 3.9, 24.87], [-2.65, 3.9, 22.88], [-5.24, 6.52, 23.0], [-5.44, 3.91, 20.95], [-2.77, 6.52, 21.21], [-0.01, 6.52, 34.3], [-13.09, 3.9, 34.3], [-13.09, 6.52, 32.31], [-0.01, 3.9, 32.33], [-13.1, 3.9, 30.45], [-15.71, 6.52, 30.45], [-0.01, 3.9, 28.61], [-13.1, 6.52, 28.61], [-0.01, 6.52, 26.73], [-13.1, 3.9, 26.73], [-13.12, 6.52, 24.79], [-0.01, 3.9, 24.79], [-13.08, 3.9, 22.89], [-0.01, 6.52, 22.82], [-0.0, 3.91, 20.73], [-12.95, 6.52, 21.21]], "largest_force_eV_per_A": 0.017}, "run_times": ["structure search with the learned potential PET-MAD and D3 (196 atoms): 230 s on 16 vCPUs (AMD EPYC).", "r²SCAN+rVV10 relaxation of a slab in our DFT code, 5 runs (96 to 196 atoms): 46 to 774 s each on 16 vCPUs (AMD EPYC).", "r²SCAN+rVV10 single point of a slab in our DFT code, 5 runs (96 to 196 atoms): 40 to 327 s each on 16 vCPUs (AMD EPYC)."]}